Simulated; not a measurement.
{"material": "amorphous SiO₂/largely crystalline HfO₂ with an oxide layer of 75% Mg and 25% Ta", "family": "dipole layers between amorphous silica and largely crystalline hafnia", "design": {"dopant": "Mg", "codopant": "Ta", "share": 25}, "added_cations_1e14_per_cm2": {"Mg": 5.44, "Ta": 1.81}, "method": "Learned potentials made this structure. NEP89 quenched the two films, and PET-MAD relaxed them, and then, with every mass set to 25 u, melted the middle of the stack at 5000 K, held it at 3200 K for 4.5 ps, cooled it to 1400 K in 9 ps and then to 100 K, and relaxed it. r²SCAN at 500 eV (PAW, Γ point, dipole correction) then relaxed it for up to 12 steps, towards 0.12 eV/Å. Atoms tagged 0 stayed where the potentials put them, and those tagged 2 moved as one body. The undoped stacks' and crystalline oxides' values were calculated beforehand in the DFT code, with the same PAW files. A threshold shift is the vacuum step of a blank, which is the same stack with a layer of HfO₂, less this stack's.", "check_against_measurements": "This method missed its check: for six elements, differences between mean shifts were 0.32 V off, where 0.25 was allowed and predicting no change gives 0.44. That supports a large change's direction, and not its size. The other quantities are unchecked.", "limits": "There is no silicon channel, gate metal or fixed charge, and the layer was put at the interface by hand. The potentials have no explicit long-range electrostatics. PET-MAD's energies favour large dipoles more than r²SCAN's do, so it probably exaggerates differences between layers. The slab's free faces can set its gap. The melt's height is fixed by an assumed volume for each oxide, which the added thickness mostly repeats.", "note": "This is one small glass. Its step scatters from glass to glass by 0.6 to 1.2 V, depending on the layer, so only the mean of many is a prediction. A state's shares are as the DFT code divides it among the atoms, and another division would give other shares.", "zero_of_the_shifts": "The blank only adds HfO₂ to HfO₂, which should shift nothing, yet its vacuum step lies 0.26 ± 0.05 V from that of the stack with no layer, for an unknown cause. So the zero of these shifts is unsure by about that much, and those from the blank were mostly more negative than the measured ones.", "threshold_shift_of_all_cells_V": {"mean": -0.267, "standard_error": 0.081, "cells": 128, "mean_from_the_stack_with_no_layer": -0.003}, "r2SCAN": {"vacuum_step_hafnia_less_silica_eV": -2.701, "slab_gap_eV": 3.312, "highest_filled_state_shares": {"O": 0.94, "Si": 0.04, "Hf": 0.0, "Mg": 0.02, "Ta": 0.0}, "lowest_empty_state_shares": {"O": 0.39, "Si": 0.0, "Hf": 0.61, "Mg": 0.0, "Ta": 0.0}, "threshold_shift_V": 1.011, "largest_force_left_eV_per_angstrom": 0.029, "dopants": {"Mg": {"effective_coordination_number": 4.23, "oxygen_bond_angstrom": 2.034, "share_of_its_oxygens_on_Si": 0.6, "share_of_its_oxygens_on_Hf": 0.45}, "Ta": {"effective_coordination_number": 4.81, "oxygen_bond_angstrom": 1.932, "share_of_its_oxygens_on_Si": 0.5, "share_of_its_oxygens_on_Hf": 0.4}}, "Si_O_Si_bridges": 39, "oxygens_on_one_Si": 18, "O_O_bonds": 0}, "structure_from_the_learned_potentials": {"cell_angstrom": [10.5, 10.5, 28.0], "elements": "O O O O O O O O O Si O O Si Si O Si Si Si O O O O O O O Si O O O O O Si O O O O O O O O O O Si Si Si O Si O O O Si O O O Si Si O O Si Si Si O Si O Si Si O O Si O Si Si O Hf O O O O O O O Hf Hf O O O Hf Hf O Hf O O O Hf Hf O Hf O O O Hf O O O O O O Hf O O O O Hf O O Hf O Hf Hf O O O O Hf O Hf O O O O O Hf O Hf Hf O Hf Hf O Hf O Hf O O O O O O O Mg Mg O Ta Mg Ta O O O Mg O Mg O Mg", "tags": "1001000100101011101011011101100011011110001100100000001011101111101100002221211212211121211222111111121212112122211111221221121112222212212221221111111111111111111", "positions_angstrom": [[2.704, 2.672, 9.986], [7.977, 2.748, 6.644], [0.426, 9.484, 7.226], [3.464, 7.556, 13.946], [2.584, 2.646, 5.516], [4.185, 0.449, 5.978], [9.515, 9.741, 5.04], [1.653, 5.819, 9.679], [2.039, 4.202, 7.543], [7.746, 1.691, 7.84], [0.025, 9.398, 11.851], [6.371, 1.012, 7.383], [2.59, 1.196, 9.277], [0.568, 9.525, 5.6], [9.255, 1.657, 16.088], [5.376, 5.194, 9.471], [1.548, 5.479, 11.277], [9.56, 9.828, 8.014], [6.363, 10.124, 10.021], [1.297, 8.131, 5.102], [8.598, 6.203, 9.835], [4.027, 0.525, 9.47], [8.597, 4.931, 5.403], [8.056, 8.202, 11.389], [7.482, 2.005, 9.441], [3.661, 3.406, 11.085], [0.085, 3.268, 6.015], [9.031, 3.45, 13.629], [6.137, 7.3, 14.179], [8.351, 9.051, 7.259], [9.152, 0.88, 7.844], [5.559, 10.349, 6.636], [8.026, 5.766, 12.26], [0.363, 4.537, 11.696], [2.138, 6.81, 7.278], [1.459, 0.422, 10.183], [9.611, 9.193, 9.47], [6.371, 1.443, 11.926], [4.018, 2.505, 12.375], [9.245, 4.48, 7.986], [2.243, 1.184, 7.669], [7.773, 6.522, 7.354], [7.607, 6.685, 11.011], [4.736, 7.571, 14.951], [9.147, 3.828, 6.478], [1.614, 5.299, 5.22], [8.057, 0.592, 15.701], [8.038, 7.598, 5.017], [1.598, 0.23, 5.267], [6.657, 4.666, 8.613], [1.607, 3.85, 6.024], [4.051, 5.562, 8.536], [10.165, 6.702, 6.383], [6.602, 9.758, 5.496], [7.131, 0.908, 10.609], [1.216, 6.734, 5.943], [2.49, 9.787, 12.504], [6.075, 6.358, 10.47], [4.901, 9.637, 9.453], [2.69, 1.112, 6.1], [7.936, 4.568, 13.304], [2.98, 4.76, 11.65], [9.149, 9.354, 11.001], [4.217, 8.52, 10.325], [1.248, 10.499, 11.76], [8.066, 5.465, 8.534], [5.014, 3.899, 10.363], [8.542, 0.342, 11.195], [8.619, 6.443, 5.981], [5.19, 9.317, 7.868], [2.451, 5.576, 8.291], [8.099, 9.102, 5.647], [5.517, 4.0, 21.166], [4.047, 7.5, 22.553], [2.751, 2.253, 22.928], [4.719, 6.166, 15.905], [5.194, 9.25, 22.979], [6.856, 5.662, 19.309], [7.084, 4.117, 17.21], [8.046, 4.002, 20.976], [4.032, 5.973, 18.783], [6.633, 5.75, 21.457], [1.383, 2.253, 21.453], [4.374, 3.68, 17.655], [9.36, 5.816, 18.862], [9.295, 7.29, 16.78], [1.384, 9.252, 21.451], [0.298, 5.808, 17.303], [10.445, 2.25, 22.98], [2.607, 0.288, 18.79], [9.688, 4.049, 17.016], [2.752, 9.255, 22.926], [2.75, 5.756, 22.927], [4.047, 0.5, 22.556], [8.29, 3.97, 18.797], [4.768, 8.87, 15.913], [2.871, 4.192, 18.861], [4.193, 0.755, 17.536], [3.991, 9.069, 18.744], [7.082, 1.365, 14.661], [3.887, 2.245, 16.161], [2.797, 7.502, 20.968], [9.258, 9.338, 18.436], [5.192, 5.749, 22.978], [0.998, 0.274, 17.481], [8.001, 5.753, 22.932], [7.032, 2.262, 19.363], [5.572, 9.482, 17.585], [0.267, 4.003, 21.166], [1.568, 9.208, 19.451], [0.268, 7.502, 21.166], [10.445, 9.252, 22.979], [9.298, 7.502, 22.558], [6.837, 9.377, 19.312], [1.942, 2.241, 19.095], [5.633, 5.49, 17.611], [1.974, 1.972, 15.739], [10.443, 9.1, 16.698], [4.046, 3.999, 22.556], [8.047, 0.502, 20.974], [1.054, 6.111, 15.329], [8.003, 2.254, 22.933], [8.048, 7.501, 20.974], [0.47, 2.343, 17.207], [1.525, 5.77, 19.277], [6.634, 2.252, 21.458], [1.325, 7.66, 17.425], [7.131, 0.373, 17.104], [6.542, 7.517, 17.493], [2.797, 0.502, 20.97], [5.519, 0.502, 21.166], [9.3, 0.5, 22.557], [0.268, 0.502, 21.162], [1.382, 5.753, 21.453], [2.676, 7.538, 18.906], [5.194, 2.251, 22.983], [6.635, 9.251, 21.456], [8.187, 0.625, 18.931], [5.521, 7.501, 21.165], [9.297, 4.001, 22.56], [8.002, 9.254, 22.931], [8.18, 7.522, 18.696], [2.794, 4.002, 20.972], [10.444, 5.752, 22.981], [4.28, 1.016, 14.549], [1.639, 6.891, 12.163], [5.002, 3.408, 14.967], [1.618, 4.12, 17.325], [9.559, 2.148, 18.78], [3.377, 8.131, 11.982], [5.693, 5.194, 14.432], [1.186, 9.133, 15.012], [5.536, 2.108, 13.501], [0.051, 2.931, 12.591], [1.076, 7.428, 14.033], [0.972, 1.26, 12.761], [8.755, 9.645, 15.488], [6.464, 3.886, 13.057], [8.367, 3.53, 15.658], [9.793, 7.454, 13.873], [8.091, 7.32, 14.869], [7.725, 5.257, 14.795], [2.249, 0.38, 14.221]]}, "structure_after_r2SCAN": {"cell_angstrom": [10.5, 10.5, 28.0], "elements": "O O O O O O O O O Si O O Si Si O Si Si Si O O O O O O O Si O O O O O Si O O O O O O O O O O Si Si Si O Si O O O Si O O O Si Si O O Si Si Si O Si O Si Si O O Si O Si Si O Hf O O O O O O O Hf Hf O O O Hf Hf O Hf O O O Hf Hf O Hf O O O Hf O O O O O O Hf O O O O Hf O O Hf O Hf Hf O O O O Hf O Hf O O O O O Hf O Hf Hf O Hf Hf O Hf O Hf O O O O O O O Mg Mg O Ta Mg Ta O O O Mg O Mg O Mg", "tags": "1001000100101011101011011101100011011110001100100000001011101111101100002221211212211121211222111111121212112122211111221221121112222212212221221111111111111111111", "positions_angstrom": [[2.63, 2.699, 9.921], [7.977, 2.748, 6.644], [0.426, 9.484, 7.226], [3.243, 7.559, 13.844], [2.584, 2.646, 5.516], [4.185, 0.449, 5.978], [9.515, 9.741, 5.04], [1.602, 5.814, 9.642], [2.039, 4.202, 7.543], [7.746, 1.691, 7.84], [-0.042, 9.398, 11.845], [6.371, 1.012, 7.383], [2.554, 1.199, 9.264], [0.568, 9.525, 5.6], [9.027, 1.629, 16.025], [5.364, 5.187, 9.455], [1.446, 5.46, 11.223], [9.56, 9.828, 8.014], [6.329, 10.121, 10.006], [1.297, 8.131, 5.102], [8.575, 6.211, 9.841], [3.987, 0.527, 9.496], [8.597, 4.931, 5.403], [7.982, 8.224, 11.375], [7.459, 2.011, 9.439], [3.567, 3.44, 11.015], [0.085, 3.268, 6.015], [8.856, 3.446, 13.554], [5.92, 7.309, 14.029], [8.351, 9.051, 7.259], [9.152, 0.88, 7.844], [5.559, 10.349, 6.636], [7.938, 5.798, 12.243], [0.28, 4.49, 11.622], [2.138, 6.81, 7.278], [1.393, 0.435, 10.143], [9.566, 9.217, 9.482], [6.248, 1.456, 11.868], [3.846, 2.497, 12.295], [9.245, 4.48, 7.986], [2.243, 1.184, 7.669], [7.773, 6.522, 7.354], [7.551, 6.71, 10.978], [4.53, 7.587, 14.815], [9.147, 3.828, 6.478], [1.614, 5.299, 5.22], [7.822, 0.597, 15.593], [8.038, 7.598, 5.017], [1.598, 0.23, 5.267], [6.657, 4.666, 8.613], [1.607, 3.85, 6.024], [4.051, 5.562, 8.536], [10.165, 6.702, 6.383], [6.602, 9.758, 5.496], [7.071, 0.914, 10.591], [1.216, 6.734, 5.943], [2.404, 9.812, 12.449], [6.029, 6.365, 10.448], [4.865, 9.64, 9.44], [2.69, 1.112, 6.1], [7.765, 4.566, 13.228], [2.901, 4.791, 11.615], [9.076, 9.373, 11.0], [4.182, 8.507, 10.296], [1.16, 10.521, 11.709], [8.066, 5.465, 8.534], [4.955, 3.902, 10.346], [8.468, 0.359, 11.229], [8.619, 6.443, 5.981], [5.19, 9.317, 7.868], [2.451, 5.576, 8.291], [8.099, 9.102, 5.647], [5.224, 4.014, 21.025], [3.754, 7.515, 22.413], [2.459, 2.268, 22.788], [4.506, 6.188, 15.764], [4.901, 9.264, 22.838], [6.557, 5.665, 19.181], [6.803, 4.115, 17.09], [7.754, 4.016, 20.835], [3.725, 5.997, 18.612], [6.341, 5.764, 21.316], [1.09, 2.268, 21.313], [4.104, 3.698, 17.549], [9.065, 5.834, 18.724], [8.998, 7.307, 16.641], [1.091, 9.266, 21.31], [0.002, 5.816, 17.151], [10.152, 2.264, 22.839], [2.329, 0.295, 18.64], [9.408, 4.042, 16.898], [2.46, 9.269, 22.785], [2.458, 5.771, 22.786], [3.754, 0.515, 22.415], [8.011, 3.982, 18.661], [4.56, 8.9, 15.76], [2.581, 4.217, 18.717], [3.948, 0.772, 17.435], [3.687, 9.06, 18.566], [6.899, 1.449, 14.583], [3.692, 2.267, 16.044], [2.504, 7.516, 20.828], [8.981, 9.359, 18.296], [4.899, 5.764, 22.838], [0.727, 0.276, 17.345], [7.708, 5.768, 22.792], [6.745, 2.266, 19.227], [5.292, 9.504, 17.457], [-0.026, 4.017, 21.026], [1.285, 9.228, 19.319], [-0.025, 7.517, 21.025], [10.152, 9.266, 22.838], [9.005, 7.516, 22.418], [6.55, 9.404, 19.182], [1.655, 2.256, 18.952], [5.353, 5.496, 17.483], [1.778, 1.989, 15.67], [10.175, 9.11, 16.538], [3.753, 4.014, 22.416], [7.754, 0.516, 20.834], [0.83, 6.139, 15.212], [7.71, 2.268, 22.793], [7.756, 7.515, 20.834], [0.228, 2.353, 17.095], [1.23, 5.784, 19.155], [6.342, 2.267, 21.318], [1.003, 7.67, 17.317], [6.873, 0.378, 16.972], [6.256, 7.534, 17.385], [2.504, 0.517, 20.829], [5.226, 0.517, 21.026], [9.007, 0.515, 22.417], [-0.025, 0.516, 21.022], [1.089, 5.768, 21.312], [2.37, 7.548, 18.768], [4.901, 2.265, 22.843], [6.342, 9.266, 21.315], [7.929, 0.646, 18.795], [5.228, 7.515, 21.025], [9.004, 4.016, 22.42], [7.71, 9.269, 22.791], [7.902, 7.548, 18.542], [2.502, 4.017, 20.831], [10.151, 5.767, 22.84], [4.118, 1.029, 14.473], [1.462, 6.888, 12.074], [4.799, 3.447, 14.851], [1.339, 4.156, 17.189], [9.29, 2.169, 18.682], [3.227, 8.138, 11.884], [5.471, 5.218, 14.27], [0.999, 9.149, 14.931], [5.359, 2.136, 13.398], [-0.137, 2.898, 12.492], [0.885, 7.456, 13.914], [0.847, 1.271, 12.708], [8.499, 9.652, 15.338], [6.293, 3.902, 12.931], [8.083, 3.484, 15.552], [9.599, 7.515, 13.787], [7.865, 7.315, 14.699], [7.499, 5.248, 14.71], [2.106, 0.377, 14.152]]}, "run_times": ["melt and quench of 2 cells with the learned potential PET-MAD, 64 runs (163 atoms): 2,509 to 5,820 s each on 4 vCPUs (AMD EPYC, Intel Xeon).", "r²SCAN relaxation, 128 runs (163 atoms): 96 to 949 s each on 16 vCPUs (AMD EPYC, Intel Xeon).", "HSE06 single point, 4 runs (163 atoms): 372 to 1,101 s each on 16 vCPUs (AMD EPYC, Intel Xeon)."]}